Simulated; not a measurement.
{"formula": "Nd3Ga3Ge2O10S3", "space_group": "P-62c", "property": "an insulator's band gap by Slater's half-occupation idea, a semilocal stand-in for GW", "method": {"name": "the DFT-1/2 method, starting from the crystal as relaxed in r²SCAN", "program": "VASP 6.6.1; Quantum ESPRESSO 7.5 for the free atoms' tabulated potentials", "run_in": "PBEsol-1/2", "in_general": "Ferreira, Marques and Teles's method (2008) adds to PBEsol the change in an atom's potential on losing half an electron, cut off to give the widest gap. It is self-consistent, without spin–orbit coupling. Against Tran and Blaha's measured gaps (2017), ours average 0.3 eV too wide for 32 semiconductors (at worst 1.0), and too narrow for five wide-gap oxides (0.5), seven wide-gap halides (1.0), and copper(I) oxide and halides (0.9). Quantum ESPRESSO's atomic code gives that change in the potential, and VASP the levels. Our own scripts trim the change, add it to the PAW data, choose the shells and radii, and find the band edges.", "caveats": ["Its base functional and its rule for d shells were kept here partly because the alternatives overshot measured gaps further, and this crystal may have been among those compared.", "The starting structure is from Yan et al., Dalton Transactions, 2025, doi:10.1039/d5dt01100k, with one misprinted coordinate corrected.", "Our PAW files hold the 4f electrons of Nd in the core, as those of a trivalent ion, so its 4f moments and levels are left out unless a method treats that shell by name."]}, "values": {"band_gap_in_PBEsol-1/2_in_eV": 4.57, "excess_of_the_least_direct_gap_over_the_band_gap_in_PBEsol-1/2_in_eV": null}, "structure": {"cell": {"a": 10.06, "c": 7.357}, "sites": [["Nd", "6h", 0.0305, 0.3857, 0.25], ["Ga", "6g", 0.8096, 0, 0], ["Ge", "4f", "1/3", "2/3", 0.0065], ["O", "2c", "1/3", "2/3", 0.25], ["O", "6g", 0.1778, 0, 0], ["O", "12i", 0.159, 0.5034, 0.5371], ["S", "6h", 0.0203, 0.6917, 0.25]], "relaxed_in": "r²SCAN", "starting_structure": "a measured one, from a paper's table"}, "notes_on_the_results": {"notes": ["Band gap in PBEsol-1/2, by VASP, on the structure that r²SCAN gave: 4.57 eV. Whether it is direct is left open, since the calculated cell is nearly 2 copies of a smaller one, whose bands it folds together.", "In plain PBEsol, the valence top's projection on the atoms' orbitals is 47% O p and 46% S p. Half an electron was taken from each of O 2p and S 3p.", "The radii were scanned on a coarser k-mesh, where plain PBEsol gives a gap of 3.11 eV. Each shell was scanned with the other kept shells corrected. With O 2p's potential cut off at 1.16, 1.36 and 1.59 Å, the gap is 4.44, 4.57 and 4.44 eV, against 3.03 without it, so 1.36 Å was taken. With S 3p's potential cut off at 1.59, 1.86 and 2.17 Å, the gap is 4.38, 4.57 and 4.38 eV, against 3.54 without it, so 1.86 Å was taken.", "With the correction, the projection is 59% S p and 36% O p at the valence top, and 45% Ga s, 15% S s and 14% S p at the conduction bottom.", "Band gap in r²SCAN itself, by our DFT code in the ground state: 3.77 eV."]}, "run_times": {"this_calculation": ["VASP, PBEsol-1/2 ground state and band-edge search, with the coarser runs that choose the correction (42 atoms, 3×3×3 k-mesh): 71 min on 16 vCPUs (AMD EPYC)."]}}